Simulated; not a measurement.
{"formula": "Ba2Zr6O13", "space_group": "C2/m", "property": "band gap", "method": {"name": "HSE06, without phonons or spin–orbit coupling", "program": "dft", "known_error": "In our tests HSE06 closed several narrow gaps, of up to 0.3 eV, and an optical one of 0.75 eV. A zero can also be false where the real crystal has a lower symmetry."}, "notes": ["The calculation keeps the crystal's symmetry, so it could miss a gap that needs orbitals or charges to order, or atoms to pair."], "structure": {"cell": {"a": 15.764, "b": 4.173, "c": 9.804, "beta": 96.97}, "sites": [["Ba", "4i", 0.4516, 0, 0.2163], ["Zr", "4i", 0.1207, 0, 0.1038], ["Zr", "4i", 0.1647, 0, 0.447], ["Zr", "4i", 0.2468, 0, 0.777], ["O", "2a", 0, 0, 0], ["O", "4i", 0.066, 0, 0.3022], ["O", "4i", 0.1286, 0, 0.6307], ["O", "4i", 0.169, 0, 0.9194], ["O", "4i", 0.2394, 0, 0.2571], ["O", "4i", 0.2999, 0, 0.5672], ["O", "4i", 0.3804, 0, 0.8783]], "relaxed_in": "r²SCAN", "starting_structure": "a guess, made by putting other elements into another crystal's structure, and relaxing or resizing it with learned potentials"}, "values": {"band_gap_eV": 0.0}, "ground_state": {"method": "r²SCAN", "program": "dft", "energy_above_hull_meV_per_atom": 128, "band_gap_eV": 0.0, "magnetic_order": "none"}, "notes_on_the_results": {"notes": ["The remaining notes are on the crystal's structure and ground state.", "The ground state's Fermi level lies about 1.2 eV above a gap of about 3.5 eV, with 2 electrons between them for every 21 atoms."]}, "run_times": {"this_property": ["HSE06 single point with band energies (21 atoms, 60 k-points, bands at 9 k-points): 8.4 min on 16 vCPUs (AMD EPYC)."]}}